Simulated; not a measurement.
{"formula": "S", "space_group": "P2/c", "property": "orbital make-up of the electronic states", "method": {"name": "r²SCAN+rVV10, with Löwdin's projections of the states", "program": "our DFT code", "known_error": "In our tests on 61 crystals, our DFT code and VASP agreed within 0.05 eV on a centre and 1 point on a share nine times in ten, but another choice of orbitals often changes a share by 10 to 60% of itself, and typically moves a centre by 0.1 eV, or by 0.3 for an early metal's d and 0.7 for a metal's p."}, "notes": ["Our DFT code projects the states on free atoms' orbitals, made orthogonal by Löwdin's method, and our own script averages over energy, so counts and shares are approximate.", "A shell's centre is the mean energy of the middle 80% of its filled states, over all its element's atoms, and its marks are the means around their 10% and 90% points. Its count includes its share of the bonds, so a formally empty shell has one too.", "Energies are from the valence-band top, and states are counted down to −17 eV. A shell may have gaps between its marks, so its centre is a mean and needn't be a level. Weight in a distant band can pull a mark far out, and the centre too.", "The shares of the highest filled and the lowest empty state are means over any states that are degenerate with them. Those within 0.3 eV can differ, since a flatter band nearby can outweigh that state.", "The rest of the states lies in shells that aren't named, such as most elements' outer s, or in no orbital, as between the atoms.", "The remaining notes are on the crystal's structure and ground state.", "In a crystal of molecules, the gap in r²SCAN+rVV10 was typically 35 to 45% narrower than by G₀W₀ in our tests."], "structure": {"cell": {"a": 8.134, "b": 13.101, "c": 9.065, "beta": 122.42}, "sites": [["S", "4g", 0.0807, 0.2061, 0.3844], ["S", "4g", 0.1501, 0.1266, 0.8228], ["S", "4g", 0.1844, 0.4205, 0.6631], ["S", "4g", 0.247, 0.0293, 0.0315], ["S", "4g", 0.2545, 0.443, 0.2941], ["S", "4g", 0.3129, 0.1086, 0.4677], ["S", "4g", 0.3497, 0.3445, 0.1784], ["S", "4g", 0.4146, 0.3215, 0.8016]], "relaxed_in": "r²SCAN+rVV10", "starting_structure": "a measured one from the Crystallography Open Database"}, "values": {"filled_shells": {"S 3p": {"electrons_per_atom": 4.1, "centre_eV": -3.4, "lower_mark_eV": -9.1, "upper_mark_eV": -0.8}}, "shares_within_0.3_eV_of_the_valence_band_top_percent": {"S 3p": 91, "the rest": 9}, "shares_within_0.3_eV_of_the_conduction_band_bottom_percent": {"S 3p": 76, "the rest": 24}, "shares_of_the_highest_filled_state_percent": {"S 3p": 92, "the rest": 8}, "shares_of_the_lowest_empty_state_percent": {"S 3p": 76, "the rest": 24}}, "ground_state": {"method": "r²SCAN+rVV10", "program": "our DFT code", "energy_above_hull_meV_per_atom": 4, "magnetic_order": "none"}, "notes_on_the_results": {"notes": ["The remaining notes are on the crystal's structure and ground state.", "r²SCAN+rVV10 puts another form of this element lower, and its energy above the hull is measured from that."]}, "run_times": {"this_property": ["Our DFT code, r²SCAN+rVV10 single point with density of states (32 atoms, 48 k-points, 320-point k-mesh for the density of states): 3.0 min on 16 vCPUs (Intel Xeon)."]}}